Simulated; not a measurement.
{"formula": "Ca2V2O7", "space_group": "C2/m", "property": "point defect", "of": {"defect": "Li on Ca's site"}, "method": {"name": "DD-RSH-CAM supercell at one k-point, with the atoms held where r²SCAN left them after a search in PBEsol, and corrected for its size", "program": "VASP 6.6.1, with our DFT code for the band gap and the permittivities, and pydefect 0.10.1 for the correction", "known_error": "Four deep acceptors' levels were 0.4 to 1.2 eV deeper than measured."}, "notes": ["Charges from +1 to −1 were calculated, in a supercell of 66 atoms whose images lie 9.9 Å apart. There, at one mean-value k-point, away from Γ, VASP relaxed ten defect structures with PBEsol, and then, with r²SCAN, the best at each charge that the defect held. A relaxation stops, often at its first step in the second functional, once it is predicted to gain under 4 meV more in the first or 8 meV in the second, and that gain is counted. One that runs out of steps may have up to 50 meV left. The size correction (after Kumagai and Oba) uses a static permittivity of 8.1 to 10.2 by axis.", "VASP then ran DD-RSH-CAM on three of the defect's structures and on the perfect cell, with the atoms held. Those are the states that were stable in r²SCAN or might become so, and the hybrid hasn't tested any other charge. The valence-band top is the perfect cell's highest level, moved by r²SCAN's step from its k-point to the true top, and the gap of 6.7 eV is DD-RSH-CAM's by our DFT code. DD-RSH-CAM's share of exact exchange falls from 100% at short range to 29% at long range, which is the inverse of the crystal's electronic permittivity, and is half way between at 0.4 Å. Where a band edge is made of d levels whose shell isn't full, DD-RSH-CAM's gap can be far too wide: by 1 to 3 eV in the monoxides from MnO to NiO (Liu et al., 2020, J. Phys.: Condens. Matter 32, 015502). In our tests it is 0.7 eV too wide in TiO₂, whose shell is empty, and in LiCoO₂, whose cobalt has no moment, it is 6.5 eV where HSE06 gives 4.2.", "Only the nearest neighbours are listed, so longer bonds may be left out.", "The remaining notes are on the crystal's structure and ground state.", "In our tests on thirteen oxides of pentavalent V, the gap in r²SCAN was from 13% narrower than the measured one to 30% wider, and more often wider."], "caution": "Some of these results are doubtful; see the notes after them.", "structure": {"cell": {"a": 7.221, "b": 9.262, "c": 4.951, "beta": 102.31}, "sites": [["Ca", "4g", 0, 0.3054, 0], ["V", "4i", 0.225, 0, 0.4105], ["O", "2c", 0, 0, 0.5], ["O", "4i", 0.3864, 0, 0.7123], ["O", "8j", 0.2408, 0.1503, 0.2227]], "relaxed_in": "r²SCAN", "starting_structure": "a calculated one from the Alexandria database"}, "values": {"host_band_gap_eV": 6.73, "stable_charges": [0, -1], "transition_levels": [{"charges": "0/-1", "above_valence_band_eV": 2.2, "below_conduction_band_eV": 4.54}]}, "ground_state": {"method": "r²SCAN", "program": "our DFT code", "energy_above_hull_meV_per_atom": 0, "magnetic_order": "none"}, "notes_on_the_results": {"notes": ["As the Fermi level rises through the gap, the defect's charge goes from 0 to −1. (0/−1) lies 2.20 eV above the valence-band top and 4.54 eV below the conduction-band bottom. No positive state was found to be stable in the gap (though the crossing (+1/0) lies only 0.03 eV inside the valence band).", "Counting from the valence-band top, the study from r²SCAN's energies, in HSE06's gap of 4.8 eV, has (0/−1) at 1.06 eV. That puts (0/−1) 3.72 eV below HSE06's conduction-band bottom.", "At a charge of −1, it has 4 O at 2.04 to 2.28 Å, where Ca had 6 O at 2.34 to 2.40 Å (of which 2 O are now 2.86 to 3.02 Å away), and lies 0.5 Å off the site. At a charge of 0, with one unpaired electron and 71% of the atoms' spin on two O, it has 6 O at 2.12 to 2.47 Å, where Ca had 6 O at 2.34 to 2.40 Å.", "At a charge of +1, DD-RSH-CAM leaves a force of 2.5 eV/Å, net of any in the perfect cell, on an atom of a localised state that misses being stable by 0.03 eV, so that state might gain up to some tenths of an eV by relaxing."]}, "run_times": {"this_property": ["Our DFT code, r²SCAN DFPT permittivity and Born charges with their ground state (11 atoms, 60 k-points, further k-points of its own for the field's response): 10 s on 16 vCPUs (AMD EPYC).", "Our DFT code, RPA@r²SCAN dielectric matrix at one q-point with its ground state (11 atoms, 3 k-points, 675 empty bands, 150 eV screening cutoff): 9 s on 16 vCPUs (AMD EPYC).", "Our DFT code, DD-RSH-CAM single point (11 atoms, 36 k-points): 31 s on 16 vCPUs (AMD EPYC).", "Our DFT code, DD-RSH-CAM's screened stand-in single point with band energies (11 atoms, 36 k-points, bands at 4 k-points): 55 s on 16 vCPUs (AMD EPYC).", "Our DFT code, r²SCAN single point (11 atoms, 60 k-points): 8 s on 4 vCPUs (AMD EPYC).", "Our DFT code, HSE06 single point with band energies (11 atoms, 36 k-points, bands at 4 k-points): 43 s on 16 vCPUs (AMD EPYC).", "Our DFT code, r²SCAN single point with band energies (11 atoms, 135 k-points, bands at 4 k-points): 10 s on 4 vCPUs (AMD EPYC).", "Our DFT code, r²SCAN DFPT Γ-point phonons, permittivity and Born charges with their ground state (11 atoms, 60 k-points, further k-points of its own for the field's response): 19 s on 16 vCPUs (AMD EPYC).", "pydefect, finite-size charge corrections, 10 runs: 2 to 3 s each on 4 vCPUs (Intel Xeon), summing to 23 s.", "Its runs, timed or not, include those on the perfect crystal, and the semilocal search for the defect's structures."]}}